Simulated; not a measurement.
{"formula": "ScFeSi", "space_group": "I4/mmm", "property": "magnetic ground state among collinear orders", "method": {"name": "r²SCAN", "program": "dft", "known_error": "On metals of V to Ni other than oxides and halides in our tests, it told rightly whether a magnet has a net moment or is an antiferromagnet in 82 of 96, made strong magnets' net moments 14% too large on average, and gave moments to 13 of 22 that have no magnetic order. Its competing phases and elements may have used any of our builds. Put on one zero, their energies agreed within 0.13 meV per atom in nine of ten, but about one magnetic run in fifty ended in another state."}, "notes": ["The moments are spins alone, and a site's is that within a sphere whose radius is about 0.4 of its atom's shortest bond.", "Moments that are too large can reverse the polarisation's sign, as they do in iron.", "r²SCAN puts the magnetic metals Cr, Fe and Co too low in energy beside many of their compounds, so one that has been made can seem unstable, most of all where that element is among its competing phases.", "In our tests r²SCAN made most magnetic metals' net moments too large, a few by over half. A weak moment can be several times too large, and even a large one may not be real."], "caution": "Some of these results are doubtful; see the notes after them.", "values": {"magnetic_order": "ferromagnetic", "kind_of_order_is_decided_in_this_method": true, "net_moment_μB_per_formula_unit": 2.08, "magnetisation_T": 0.51, "site_moments_μB": {"Sc": -0.2, "Fe": 2.59, "Si": -0.03}, "spin_polarisation_at_fermi_level_percent": -28, "list_of_orders": [{"order": "parallel spins", "energy_meV_per_magnetic_atom": 0}, {"order": "spins opposed in none of the Fe–Fe pairs at 2.65 Å and all at 6.78 Å", "energy_meV_per_magnetic_atom": 12.2}, {"order": "spins opposed in half of the Fe–Fe pairs at 2.65 Å and half at 6.78 Å", "energy_meV_per_magnetic_atom": 141}, {"order": "spins opposed in half of the Fe–Fe pairs at 2.65 Å and none at 6.78 Å", "energy_meV_per_magnetic_atom": 186}, {"order": "spins opposed in all of the Fe–Fe pairs at 2.65 Å and all at 6.78 Å", "energy_meV_per_magnetic_atom": 235}]}, "structure": {"cell": {"a": 3.742, "c": 13.561}, "sites": [["Sc", "4e", 0, 0, 0.1694], ["Fe", "4c", 0, 0.5, 0], ["Si", "4e", 0, 0, 0.3828]], "relaxed_in": "r²SCAN", "starting_structure": "a calculated one from the Alexandria database"}, "ground_state": {"method": "r²SCAN", "program": "dft", "energy_above_hull_meV_per_atom": 39}, "notes_on_the_results": {"notes": ["By their coarse meshes of k-points, the list's energies can be several meV off.", "The polarisation is averaged over about 0.1 eV, and is negative since it favours the minority spin.", "The crystal lies 39 meV per atom above another structure of this formula, one from the Materials Project in space group Pnma.", "This is the lowest state found from 25 collinear starts. The list's distances and energies, per Fe, are from rougher runs with fewer k-points, on one structure close to the final one. With the two compared states relaxed and with the full k-points, the best other state lies 10.3 meV per Fe higher. The list leaves out further states, from +254 up."]}}